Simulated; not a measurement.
{"film": "Ru", "face": "Ru(0001)", "precursor": "Ru(tmm)(CO)3", "co_reactants": ["N2O"], "abbreviations": {"tmm": "trimethylenemethane, C4H6"}, "about": "A calculated cycle of thermal atomic layer deposition (ALD), in growth on one face of the film itself, so it says nothing of nucleation on another material. Its values are calculated, and use a measurement only where they say so. The precursor and the process may never have been tried, and volatility wasn't calculated. * marks an adsorbed species, (g) a gas and (s) a solid. Formulas show which atoms are joined, and no multiple bonds.", "caveat": "In rev-vdW-DF2's tests of this slab with Cl, CO and an adatom, a finer k-mesh than the energies' moved an energy of adsorption by up to 0.01 eV (0.5%), a wider cell (where the site was the same) by 0.01 eV (0.6%), and more held layers by 0.07 eV (3.3%), where the percentages are of those energies' mean size.", "series": ["Thermal ALD on Ru(0001) with N2O, in which the metal's precursor changes", "Thermal ALD on Ru(0001) from Ru(tmm)(CO)3, in which the co-reactant changes", "Thermal ALD from Ru(tmm)(CO)3 and N2O, in which the film or its face changes"], "conditions": "Ru(tmm)(CO)3 at 10 Pa for 2 s, then N2O at 100 Pa for 10 s, each followed by 5 s in vacuum.", "method": {"slab": "The slab was cut from the crystal at rev-vdW-DF2's lattice (a = 2.711, c = 4.276 Å), and is 6.4 Å thick, with its lowest 50% of atoms held.", "dft": "Plane-wave PAW DFT in our DFT code. Each adsorbed fragment and each step was calculated alone on a slab about 11 to 14 Å wide. Learned potentials proposed poses and paths, and rev-vdW-DF2 gave the structures and the adsorbates' harmonic vibrations. r²SCAN+rVV10, optB88-vdW and RPBE are single points on those. optB88-vdW is close kin to rev-vdW-DF2, so their agreement shows little. RPBE has no dispersion, and can leave a molecule unbound on those structures, which acts as a false barrier to its landing, so its kinetics means little for bulky precursors.", "network": "The steps were listed by rule: the loss of each ligand, the scissions of small fragments, chosen transfers of H and of ligands, and the ways to volatile products. A step outside that list may be faster. A metal complex or silane that any of our cycles doses is taken only in the pose in which it lands, even where a step makes it on the face. Some have a form that is lower by 0.2 to about 2 eV, so such a step can be far too slow. A larger ligand breaks down only by the one or two routes that a rough search with the learned potential PET-MAD found easiest, and takes H in one order. That choice matters: for one Ru precursor, adding other cycles' carbon fragments cut the growth 7 to 600 times, and the precursor's own deposition thousands of times.", "rates": "Harmonic transition-state theory, on the adsorbates' own modes less a saddle's lowest, with those under 50 cm⁻¹ raised to that, and ideal gases with their full entropy. There's no tunnelling, and equivalent paths count once. Diffusion and a molecule's landing in its adsorbed state are assumed to have no barrier. An atom joins or leaves a solid, with no barrier, as a bare adatom. On a flat face a lone one usually lies well above the solid, so the last ligand may leave more easily at a real step or island. A metal atom can also do so with one of the face's O, as at a kink, and in a further run with one halogen. Either can give etching, which may or may not be real. Where DFT's layers of a compound film's own elements, or of Al or Zn, gather into islands, atoms also pass straight between those and the solids, which can speed etching as well as growth, though a step's values are a lone adatom's. Other atoms first have to leave theirs.", "simulation": "Our own mean-field rate equations, with 15 sites a nm² and nothing fitted to measurements, ran from the clean face for up to 100 cycles. Residues can go on building up for thousands, so even a growth that isn't marked as still changing may later fall, or stop. By-products never return, one with a metal, Si or B but no C or H leaves no faster than its vapour pressure in that functional allows (where it isn't also a reactant, and the calculated solids and 100 Pa of O2 can make it up; RPBE's is often many powers of ten above the others', and can give false etching), and the face keeps its structure. In a cycle, residues stay on top and block the face, and a solid that their chemical potentials favour is only noted. The precursor was also run by itself, on the steps that all its cycles on this face share, and once more with its metal's carbides, nitrides, oxides and phosphides free to grow and one atomic layer of the film within reach. Any carbon of its own can also become graphite, with no barrier, in a third such run, and in no other. In those three its own O, and its N except on a nitride, are crowded as its other fragments are. No other solid has a surface of its own, so the model can miss the growth of an oxide that ends a real window. The cycles ended sooner only where they repeated exactly, or were very slow to integrate. Any others are marked as still changing if their deposit varied by over 5% plus 0.005 atoms a nm² in the last 30, unless they swing. A swing's mean can depend on the time steps. Bare foreign adatoms that are under 1e-20 a site name no solid, unless the face also holds islands of them, or bare carbon chains.", "crowding": "A fragment's binding weakens as in DFT's layers of it, or of one with the same two or more atoms other than H, and steeply beyond the densest, which a small cell can make too sharp for a large ligand. Any other, and NH3, is raised by the layer's spreading pressure times its van der Waals footprint, and if it's volatile by at most its binding. Any attraction in DFT's layers is left out, unless single atoms gather into islands. A gas with a calculated vapour pressure counts as volatile above 1e-4 Pa, a sharp switch that can itself start or stop the growth. Only this cycle's own layers lend their curves, so another cycle on this face may crowd the same fragment differently. A molecule that may lie on top of the layer takes almost no room, so one that evaporates slowly can pile up past a layer. A metal complex's saddle is raised as its reactants are, and any other by the mean of its two sides. There are no hydrogen bonds between unlike species, so NH3 and H2O are hindered too much. In 5678 of our rev-vdW-DF2 calculations of a fragment or a saddle in a layer of another, made after this rule was chosen, the mean rise was 0.52 eV, and 0.80 eV by this rule, whose mean error was 0.50 eV (77% of the rises' mean size). 40% of those layers were of O, CO, Cl or F, and 75% on pure metals. A full layer can jam, since a step's products need their whole size in it, which can give a false lack of growth. Growth can be very sensitive to those sizes: making one residue 7% smaller cut one cycle's a hundredfold, and giving fragments that differ only in H their own sizes, in place of one, moved some onsets by over 200 K, in several functionals alike. The model also assumes that H crowds only H, that bare metal atoms crowd only each other, that a co-reactant's own O, N, halogen, Si, B, Al or Zn species crowd only each other (but for O beside a halide or oxide precursor), and that all the rest crowd each other. In DFT's layers those groups do crowd each other. The assumption stands in for a real layer's defects and for reactions on top of it, so the groups' amounts can add up to more than a real face holds. One further run has a single group. Where a layer was calculated in two cells, and its lone fragment binds more strongly in the wider one than in the narrower, that gain is left out, as is any smaller repulsion."}, "checks_against_measurements": ["This model missed our pass mark against published processes (70% of each outcome right, and temperatures within 50 K, better than guessing their median and 75% in order). So did an earlier version, whose cases guided its changes. It ran at its own doses, on flat faces, and is fitted to no case, but wasn't built blind to any. Growth counted, self-limited or not, at any temperature that the paper tried, unless one foreign solid stayed favoured. The figures are rev-vdW-DF2's. Its new cases are too few for a pass. Of 6 processes that grew the metal, it grew it in 3, but all of those are just old cases with one more dose. In 6 that grew an oxide or a nitride, it grew no metal, but nothing else either. For 7 precursors, its temperatures of decomposition were a mean 219 K from the published ones (42% of the absolute temperature; +162 K with its sign), or 120 K (23%; +40 K) if their carbon can become graphite, against 85 K for guessing their median. Many of the published ones are only upper bounds, and one is disputed. On the old cases, which are no test of the changes, it grew the metal in 19 of the 24 that did (RPBE in 4, and rev-vdW-DF2 in 2 if every adsorbate crowds every other), and wrongly in 3 of the 11 that didn't. It was off by 78 K (16%; +58 K) in 18 lowest reported temperatures of growth, against 47 K for guessing, and by 267 K (50%; +255 K) in 8 of decomposition, or 126 K (24%; +37 K) with graphite, against 86 K. Temperatures outside 50 to 650 °C count as those ends, and without graphite 9 of the 15 precursors didn't decompose below 650 °C. Most of the processes that grew the metal burn the ligands of Ru, Rh or Ir, and none confirms the model's growth from a chloride, or of a silicide or an aluminide.", "Against the tabulated enthalpies of 26 whole reactions of 12 precursors (halides, carbonyls and RuO₄), for each molecule of precursor, the mean absolute error was 1.57 eV (47% of the mean size) in rev-vdW-DF2, 1.59 (47%) in r²SCAN+rVV10, 1.94 (57%) in optB88-vdW and 1.76 (52%) in RPBE. Every one was too far uphill in every method, so the methods' spread doesn't show this error. VASP repeated three of them in all but RPBE, and was a further 0.05 to 0.36 eV uphill (2% to 13% of the error). In rev-vdW-DF2, 93 differences between them of over 0.3 eV (5.1 on average) were 15% off, and 95% had the right sign. So rev-vdW-DF2 missed our pass mark (0.5 eV and 15%). For 3 that burn two precursors' ligands, the mean absolute error was 5.53 eV (8.9% of the mean size) in rev-vdW-DF2, 4.46 (7.1%) in r²SCAN+rVV10, 5.67 (9.1%) in optB88-vdW and 4.88 (7.8%) in RPBE. So rev-vdW-DF2 missed our pass mark (the same).", "Against 15 barriers of small molecules on Ru, Rh, Ir and NiAl, derived from measurements (three are those of functionals that match molecular beams, one of them RPBE), the mean absolute error was 0.41 eV (46% of the mean size) in rev-vdW-DF2, 0.50 (55%) in r²SCAN+rVV10, 0.35 (39%) in optB88-vdW and 0.16 (18%) in RPBE. On average rev-vdW-DF2 put the 7 from the gas 0.56 eV (77%) too low, the 5 splittings on the surface 0.29 eV (31%) too low and the 3 recombinations 0.28 eV (22%) too high. In rev-vdW-DF2, 29 differences between them of over 0.2 eV (0.87 on average) were 58% off, and 86% had the right sign. So rev-vdW-DF2 missed our pass mark (0.2 eV and 25%, with differences under 50% off and 85% right in sign). RPBE met it. Trends between faces are barely tested. No measured case had a halogen, a precursor or a large ligand, or was on Mo or a silicide.", "Against 9 binding energies of H, O and small molecules on Ru, Rh and Ir, derived from measurements, the mean absolute error was 0.33 eV (29% of the mean size) in rev-vdW-DF2, 0.49 (43%) in r²SCAN+rVV10, 0.33 (29%) in optB88-vdW and 0.29 (25%) in RPBE. In rev-vdW-DF2, all of them were too strong. RPBE's error is mostly that of NH₃ and two alkanes, which it binds too weakly or not at all. In rev-vdW-DF2, 7 differences between them of over 0.2 eV (0.61 on average) were 25% off, and 100% had the right sign. So rev-vdW-DF2 missed our pass mark (0.2 eV and 25%, with differences under 50% off and 85% right in sign). Trends between faces are barely tested. No measured case had a halogen, a precursor or a large ligand, or was on Mo or a compound."], "this_network": {"fragments": 82, "steps": {"with a saddle": 140, "with no saddle on their lowest proposed path": 3, "with an estimated top": 3}, "layers": 17}, "how_steps_are_given": "Each functional's list is the reaction energy and the barrier (electronic, in eV), and log10 of the rate constant per second at 200, 300 and 400 °C. All are for the bare face, and count from reactants that lie apart, so crowding changes them. A rate is the constant times each reactant's coverage, and a landing's is for one site at its dose's pressure. The bonds and the prefactor are rev-vdW-DF2's, and the prefactor goes with the electronic barrier at 300 °C. The lists of fastest steps rank only scissions, chosen transfers and desorption, and not additions or most other reverse steps, which may be faster.", "cycle": {"simulation": "rev-vdW-DF2's at 350 °C", "outcome": "self-limited growth", "its last cycle's balance for each Ru atom, to two figures, without traces but with side reactions, which an endless supply of gas can make huge": "Ru(tmm)(CO)3(g) + 7.6 N2O(g) → Ru(s) + 3.5 CO2(g) + 0.091 HCN(g) + 3.4 CO(g) + 2.9 H2(g) + 7.5 N2(g) + 0.09 NO(g)", "route": "One closed route along that cycle's net flows, for one unit of Ru. Others run beside it, so its net reaction needn't be the balance.", "net": {"reaction": "Ru(tmm)(CO)3(g) + 7 N2O(g) → Ru(s) + 3 CO2(g) + 4 CO(g) + 3 H2(g) + 7 N2(g)", "electronic energy, and free energy at 200, 300 and 400 °C with each gas at 1 bar, in eV": {"rev-vdW-DF2": [-12.23, -19.34, -20.61, -21.88], "r²SCAN+rVV10": [-12.57, -19.68, -20.94, -22.22], "optB88-vdW": [-13.03, -20.14, -21.41, -22.68], "RPBE": [-13.16, -20.28, -21.54, -22.82]}, "agreement": "The functionals agree on the sign at 300 °C, where they differ by up to 0.93 eV, or 4% of its mean size.", "by_other_methods": {"about": "Enthalpy at 298 K, partly from measurement. The gases and the solid's free atoms are in each method, in Gaussians, with rev-vdW-DF2's vibrations. The atoms condense by their elements' measured enthalpies of sublimation (CRC Handbook, 2000), and a compound forms from its elements in rev-vdW-DF2. It has no spin–orbit coupling, whose lowering of a heavy atom would put deposition further downhill. No rate or simulation uses it. Against the tabulated enthalpies of 12 reductions of gaseous halides and oxides by H₂, the mean absolute error was 0.46 eV (20% of the mean size) in ωB97M-V, 0.55 (23%) in ωB97M(2) and 0.35 (15%) in CCSD(T). So ωB97M-V missed our pass mark (0.5 eV and 15%). On the 26 reactions by which the slabs' methods were checked, the mean absolute error was 0.72 eV (21% of the mean size) in ωB97M-V, 0.85 (25%) in ωB97M(2) and 0.32 (9.4%) in CCSD(T). On the 3 that burn ligands, the mean absolute error was 1.68 eV (2.7% of the mean size) in ωB97M-V, 1.68 (2.7%) in ωB97M(2) and 0.32 (2.1%) in CCSD(T) (on the 1 that gave a value). No scored case had Rh or Ir.", "enthalpy_at_25_°C_eV": {"CCSD(T)": -18.98, "ωB97M-V": -19.39, "ωB97M(2)": -18.29}}}, "doses": [{"dose": "Ru(tmm)(CO)3", "sum": "Ru(tmm)(CO)3(g) + O* → Ru(s) + CHCC* + 4 CO(g) + 5/2 H2(g)", "steps": [{"step": "Ru(tmm)(CO)3(g) → Ru(tmm)(CO)3*", "rev-vdW-DF2": [-3.4, 0.0, 3.7, 3.7, 3.6], "r²SCAN+rVV10": [-4.0, 0.0, 3.7, 3.7, 3.6], "optB88-vdW": [-3.22, 0.0, 3.7, 3.7, 3.6], "RPBE": [-1.07, 0.0, 3.7, 3.7, 3.6]}, {"step": "Ru(tmm)(CO)3* → Ru(CH2C(CH)CH2)(CO)3* + H*", "rev-vdW-DF2": [-0.92, 0.36, 10.1, 10.5, 10.9], "r²SCAN+rVV10": [-1.0, 0.38, 9.9, 10.4, 10.8], "optB88-vdW": [-0.76, 0.49, 8.8, 9.5, 10.0], "RPBE": [-0.58, 0.59, 7.6, 8.5, 9.2], "bonds_at_the_saddle": "C–H 1.55 Å", "log10_prefactor": 13.7}, {"step": "Ru(CH2C(CH)CH2)(CO)3* → Ru(CO)3* + CH2C(CH)CH2*", "note": "Its top isn't a converged saddle, but is held where a learned potential's was.", "rev-vdW-DF2": [-0.03, 0.51, 7.8, 8.9, 9.6], "r²SCAN+rVV10": [-0.03, 0.59, 7.0, 8.2, 9.0], "optB88-vdW": [-0.05, 0.41, 8.9, 9.8, 10.4], "RPBE": [-0.11, 0.17, 11.4, 11.8, 12.1], "log10_prefactor": 13.4}, {"step": "Ru(CO)3* → Ru(CO)2* + CO*", "note": "Its top isn't a converged saddle, but is held where a learned potential's was.", "rev-vdW-DF2": [-0.11, 0.21, 11.0, 11.3, 11.6], "r²SCAN+rVV10": [-0.18, 0.24, 10.7, 11.1, 11.4], "optB88-vdW": [-0.08, 0.23, 10.8, 11.2, 11.5], "RPBE": [-0.05, 0.26, 10.4, 10.9, 11.2], "log10_prefactor": 13.2}, {"step": "CH2C(CH)CH2* → CH2C(C)CH2* + H*", "rev-vdW-DF2": [-0.33, 0.27, 11.1, 11.5, 11.8], "r²SCAN+rVV10": [-0.38, 0.26, 11.2, 11.6, 11.8], "optB88-vdW": [-0.29, 0.3, 10.7, 11.2, 11.5], "RPBE": [-0.29, 0.3, 10.7, 11.2, 11.5], "bonds_at_the_saddle": "C–H 1.59 Å", "log10_prefactor": 13.8}, {"step": "CH2C(C)CH2* → CH2C(C)CH* + H*", "rev-vdW-DF2": [0.1, 0.64, 7.6, 8.6, 9.3], "r²SCAN+rVV10": [0.06, 0.63, 7.7, 8.7, 9.4], "optB88-vdW": [0.21, 0.74, 6.5, 7.7, 8.5], "RPBE": [0.19, 0.72, 6.8, 7.9, 8.7], "bonds_at_the_saddle": "C–H 1.65 Å", "log10_prefactor": 14.2}, {"step": "CH2C(C)CH* → CH2C(C)C* + H*", "rev-vdW-DF2": [0.2, 0.74, 6.7, 7.8, 8.6], "r²SCAN+rVV10": [0.14, 0.72, 6.9, 8.0, 8.8], "optB88-vdW": [0.31, 0.85, 5.5, 6.8, 7.8], "RPBE": [0.33, 0.88, 5.2, 6.6, 7.6], "bonds_at_the_saddle": "C–H 1.65 Å", "log10_prefactor": 14.3}, {"step": "Ru(CO)2* → Ru(CO)* + CO*", "rev-vdW-DF2": [0.18, 0.41, 9.1, 9.9, 10.5], "r²SCAN+rVV10": [0.25, 0.51, 8.0, 9.0, 9.7], "optB88-vdW": [0.07, 0.33, 10.0, 10.6, 11.1], "RPBE": [-0.23, 0.13, 12.1, 12.4, 12.6], "bonds_at_the_saddle": "Ru–O 3.27 Å", "log10_prefactor": 13.5}, {"step": "CH2C(C)C* → CH2CC* + C*", "rev-vdW-DF2": [-0.64, 0.5, 8.3, 9.3, 9.9], "r²SCAN+rVV10": [-0.77, 0.55, 7.8, 8.8, 9.5], "optB88-vdW": [-0.68, 0.42, 9.2, 10.0, 10.5], "RPBE": [-0.7, 0.29, 10.6, 11.1, 11.5], "bonds_at_the_saddle": "C–C 1.89 Å", "log10_prefactor": 13.7}, {"step": "CH2CC* → CHCC* + H*", "rev-vdW-DF2": [-0.01, 0.69, 6.7, 7.8, 8.6], "r²SCAN+rVV10": [-0.09, 0.67, 7.0, 8.0, 8.8], "optB88-vdW": [0.07, 0.77, 5.9, 7.1, 8.0], "RPBE": [0.12, 0.8, 5.5, 6.8, 7.8], "bonds_at_the_saddle": "C–H 1.55 Å", "log10_prefactor": 13.9}, {"step": "Ru(CO)* → Ru* + CO*", "rev-vdW-DF2": [-0.19, 0.27, 10.0, 10.5, 10.9], "r²SCAN+rVV10": [-0.21, 0.27, 9.9, 10.5, 10.8], "optB88-vdW": [-0.22, 0.26, 10.1, 10.5, 10.9], "RPBE": [-0.22, 0.31, 9.6, 10.2, 10.6], "bonds_at_the_saddle": "Ru–C 2.84 Å", "log10_prefactor": 12.9}, {"step": "C* + O* → CO*", "rev-vdW-DF2": [0.25, 2.28, -10.4, -6.1, -3.2], "r²SCAN+rVV10": [0.44, 2.51, -12.7, -8.1, -4.8], "optB88-vdW": [0.18, 2.3, -10.6, -6.3, -3.3], "RPBE": [-0.21, 2.21, -9.6, -5.5, -2.6], "bonds_at_the_saddle": "C–O 1.77 Å", "log10_prefactor": 13.9}, {"step": "CO* → CO(g)", "times": "4", "rev-vdW-DF2": [2.03, 2.03, -5.3, -1.7, 0.8], "r²SCAN+rVV10": [2.22, 2.22, -7.3, -3.4, -0.6], "optB88-vdW": [1.99, 1.99, -4.8, -1.3, 1.1], "RPBE": [1.65, 1.65, -1.2, 1.7, 3.7], "log10_prefactor": 16.2}, {"step": "2 H* → H2*, with no saddle by assumption", "times": "5/2", "note": "Many starts of H2* fell apart as they relaxed on the learned potential PET-MAD, so the simulation lets it split and rejoin with no saddle, beside any path that has one. DFT didn't test that.", "reaction_energy_eV": {"rev-vdW-DF2": 0.71, "r²SCAN+rVV10": 0.77, "optB88-vdW": 0.67, "RPBE": 0.66}}, {"step": "H2* → H2(g)", "times": "5/2", "rev-vdW-DF2": [0.52, 0.52, 9.1, 9.9, 10.5], "r²SCAN+rVV10": [0.69, 0.69, 7.3, 8.5, 9.3], "optB88-vdW": [0.44, 0.44, 9.9, 10.6, 11.1], "RPBE": [0.28, 0.28, 11.6, 12.0, 12.3], "log10_prefactor": 14.5}, {"step": "Ru* → Ru(s)", "reaction_energy_eV": {"rev-vdW-DF2": -1.34, "r²SCAN+rVV10": -1.37, "optB88-vdW": -1.26, "RPBE": -1.24}}]}, {"dose": "N2O", "sum": "7 N2O(g) + CHCC* → 3 CO2(g) + 1/2 H2(g) + 7 N2(g) + O*", "steps": [{"step": "N2O(g) → N2O*", "times": "7", "rev-vdW-DF2": [-1.25, 0.0, 5.1, 5.0, 5.0], "r²SCAN+rVV10": [-1.47, 0.0, 5.1, 5.0, 5.0], "optB88-vdW": [-1.22, 0.0, 5.1, 5.0, 5.0], "RPBE": [-0.2, 0.0, 3.6, 3.3, 3.1]}, {"step": "CHCC* → C2* + CH*", "rev-vdW-DF2": [-0.22, 1.0, 2.4, 4.2, 5.4], "r²SCAN+rVV10": [-0.32, 1.02, 2.2, 4.0, 5.3], "optB88-vdW": [-0.2, 1.01, 2.3, 4.1, 5.4], "RPBE": [-0.18, 1.01, 2.3, 4.1, 5.4], "bonds_at_the_saddle": "C–C 2.40 Å", "log10_prefactor": 13.0}, {"step": "N2O* → N2* + O*", "times": "7", "rev-vdW-DF2": [-2.83, 0.04, 12.1, 12.2, 12.2], "r²SCAN+rVV10": [-2.99, 0.02, 12.3, 12.3, 12.4], "optB88-vdW": [-2.95, 0.04, 12.1, 12.2, 12.2], "RPBE": [-3.04, 0.08, 11.7, 11.9, 12.0], "bonds_at_the_saddle": "N–O 1.43 Å", "log10_prefactor": 12.6}, {"step": "C2* + O* → CCO*", "rev-vdW-DF2": [0.15, 2.1, -9.1, -5.2, -2.5], "r²SCAN+rVV10": [0.38, 2.34, -11.6, -7.3, -4.2], "optB88-vdW": [0.06, 2.11, -9.2, -5.3, -2.5], "RPBE": [-0.3, 2.02, -8.3, -4.5, -1.9], "bonds_at_the_saddle": "C–O 1.78 Å", "log10_prefactor": 13.3}, {"step": "CCO* → CO* + C*", "rev-vdW-DF2": [-0.63, 0.38, 9.0, 9.6, 10.0], "r²SCAN+rVV10": [-0.81, 0.31, 9.7, 10.2, 10.6], "optB88-vdW": [-0.62, 0.43, 8.4, 9.2, 9.7], "RPBE": [-0.59, 0.44, 8.4, 9.1, 9.6], "bonds_at_the_saddle": "C–C 1.76 Å", "log10_prefactor": 13.0}, {"step": "N2* → N2(g)", "times": "7", "rev-vdW-DF2": [0.74, 0.74, 8.0, 9.2, 10.1], "r²SCAN+rVV10": [0.84, 0.84, 7.0, 8.4, 9.3], "optB88-vdW": [0.73, 0.73, 8.1, 9.3, 10.2], "RPBE": [0.31, 0.31, 12.6, 13.0, 13.1], "log10_prefactor": 15.8}, {"step": "CH* → C* + H*", "rev-vdW-DF2": [0.05, 0.84, 5.2, 6.6, 7.6], "r²SCAN+rVV10": [-0.04, 0.82, 5.4, 6.8, 7.8], "optB88-vdW": [0.11, 0.9, 4.6, 6.1, 7.2], "RPBE": [0.12, 0.9, 4.7, 6.2, 7.2], "bonds_at_the_saddle": "C–H 1.62 Å", "log10_prefactor": 14.1}, {"step": "C* + O* → CO*", "times": "2", "values": "as above"}, {"step": "CO* + O* → CO2*", "times": "3", "rev-vdW-DF2": [1.39, 1.67, -4.9, -1.8, 0.4], "r²SCAN+rVV10": [1.45, 1.85, -6.7, -3.3, -0.9], "optB88-vdW": [1.46, 1.68, -5.0, -1.9, 0.3], "RPBE": [1.5, 1.68, -4.9, -1.8, 0.3], "bonds_at_the_saddle": "O–C 1.69 Å", "log10_prefactor": 12.9}, {"step": "CO2* → CO2(g)", "times": "3", "rev-vdW-DF2": [0.5, 0.5, 10.9, 11.8, 12.4], "r²SCAN+rVV10": [0.74, 0.74, 8.3, 9.7, 10.6], "optB88-vdW": [0.45, 0.45, 11.4, 12.2, 12.8], "RPBE": [-0.37, 0.0, 13.0, 13.1, 13.1], "log10_prefactor": 16.2}, {"step": "2 H* → H2*, with no saddle by assumption", "times": "1/2", "values": "as above"}, {"step": "H2* → H2(g)", "times": "1/2", "values": "as above"}]}]}, "competing_reactions": {"fastest_steps_of_each_reactant_and_ligand": {"Ru(tmm)(CO)3*": [{"step": "Ru(tmm)(CO)3* → Ru(CH2C(CH)CH2)(CO)3* + H*", "values": "as above"}, {"step": "Ru(tmm)(CO)3* → Ru(tmm)(CO)2* + CO*", "rev-vdW-DF2": [-0.79, 0.26, 9.1, 9.7, 10.1], "r²SCAN+rVV10": [-0.8, 0.28, 8.9, 9.4, 9.9], "optB88-vdW": [-0.86, 0.24, 9.4, 9.9, 10.2], "RPBE": [-0.97, 0.3, 8.7, 9.3, 9.8], "bonds_at_the_saddle": "Ru–C 2.22 Å", "log10_prefactor": 11.9}, {"step": "Ru(tmm)(CO)3* → Ru(CO)3* + tmm*", "note": "Its top is the highest of several saddles.", "rev-vdW-DF2": [-1.14, 0.41, 8.4, 9.1, 9.6], "r²SCAN+rVV10": [-1.18, 0.39, 8.6, 9.3, 9.7], "optB88-vdW": [-1.15, 0.49, 7.6, 8.4, 9.0], "RPBE": [-1.01, 0.68, 5.6, 6.8, 7.6], "bonds_at_the_saddle": "Ru–C 2.17 Å", "log10_prefactor": 12.7}, {"step": "Ru(tmm)(CO)3* → Ru(tmm)(CO)3(g)", "rev-vdW-DF2": [3.4, 3.4, -18.3, -12.0, -7.5], "r²SCAN+rVV10": [4.0, 4.0, -24.7, -17.2, -12.0], "optB88-vdW": [3.22, 3.22, -16.4, -10.3, -6.1], "RPBE": [1.07, 1.07, 6.5, 8.5, 9.9], "log10_prefactor": 17.9}], "N2O*": [{"step": "N2O* → NO* + N*", "rev-vdW-DF2": [-2.16, 0.07, 12.2, 12.3, 12.4], "r²SCAN+rVV10": [-2.24, 0.1, 11.9, 12.1, 12.2], "optB88-vdW": [-2.15, 0.07, 12.2, 12.4, 12.4], "RPBE": [-2.19, 0.05, 12.4, 12.5, 12.5], "bonds_at_the_saddle": "N–N 1.62 Å", "log10_prefactor": 12.9}, {"step": "N2O* → N2* + O*", "values": "as above"}, {"step": "N2O* → N2O(g)", "rev-vdW-DF2": [1.25, 1.25, 3.3, 5.6, 7.2], "r²SCAN+rVV10": [1.47, 1.47, 1.0, 3.7, 5.6], "optB88-vdW": [1.22, 1.22, 3.7, 5.9, 7.5], "RPBE": [0.2, 0.2, 13.0, 13.1, 13.1], "log10_prefactor": 16.6}], "tmm*": [{"step": "tmm* → CH2C(CH)CH2* + H*", "rev-vdW-DF2": [0.2, 0.77, 6.4, 7.6, 8.4], "r²SCAN+rVV10": [0.14, 0.75, 6.6, 7.7, 8.5], "optB88-vdW": [0.34, 0.91, 5.0, 6.4, 7.4], "RPBE": [0.33, 0.88, 5.2, 6.6, 7.6], "bonds_at_the_saddle": "C–H 1.60 Å", "log10_prefactor": 14.4}, {"step": "tmm* + O* → CH2C(CH)CH2* + OH*", "rev-vdW-DF2": [0.93, 1.88, -5.0, -1.8, 0.5], "r²SCAN+rVV10": [0.95, 1.96, -5.8, -2.5, -0.1], "optB88-vdW": [1.04, 2.02, -6.5, -3.0, -0.6], "RPBE": [0.99, 1.97, -6.0, -2.6, -0.2], "bonds_at_the_saddle": "C–H 1.50 Å, H–O 1.24 Å", "log10_prefactor": 14.8}], "CO*": [{"step": "CO* → CO(g)", "values": "as above"}, {"step": "CO* → C* + O*", "rev-vdW-DF2": [-0.25, 2.03, -8.7, -5.1, -2.5], "r²SCAN+rVV10": [-0.44, 2.07, -9.1, -5.4, -2.8], "optB88-vdW": [-0.18, 2.13, -9.8, -5.9, -3.2], "RPBE": [0.21, 2.42, -12.9, -8.5, -5.4], "bonds_at_the_saddle": "C–O 1.77 Å", "log10_prefactor": 12.8}]}, "the_precursor_alone": {"about": "One dose and purge of the precursor on the clean face at 400 °C, in rev-vdW-DF2's simulation.", "gases_given_off_less_taken_up_per_nm2": {"CO(g)": 13, "H2(g)": 10, "Ru(tmm)(CO)3(g)": -4.3, "C2H2(g)": 2.2, "CH3CCH(g)": 0.023}, "left_on_each_nm2": {"C2*": 5.3, "CHC*": 0.43, "CH2CC*": 0.36, "CH*": 0.33, "C*": 0.052}, "one_of_its_routes": "Ru(tmm)(CO)3(g) → Ru(s) + C2H2(g) + 3 CO(g) + 2 H2(g) + C2*", "steps": [{"step": "Ru(tmm)(CO)3(g) → Ru(tmm)(CO)3*", "values": "as above"}, {"step": "Ru(tmm)(CO)3* → Ru(CH2C(CH)CH2)(CO)3* + H*", "values": "as above"}, {"step": "Ru(CH2C(CH)CH2)(CO)3* → Ru(CO)3* + CH2C(CH)CH2*", "values": "as above"}, {"step": "Ru(CO)3* → Ru(CO)2* + CO*", "values": "as above"}, {"step": "CH2C(CH)CH2* → CH2C(C)CH2* + H*", "values": "as above"}, {"step": "CH2C(C)CH2* → CH2C(C)CH* + H*", "values": "as above"}, {"step": "CH2C(C)CH* → CH2CC* + CH*", "rev-vdW-DF2": [-0.5, 0.8, 5.6, 7.0, 8.0], "r²SCAN+rVV10": [-0.6, 0.85, 5.0, 6.5, 7.6], "optB88-vdW": [-0.48, 0.77, 5.9, 7.2, 8.2], "RPBE": [-0.49, 0.66, 7.0, 8.2, 9.0], "bonds_at_the_saddle": "C–C 1.87 Å", "log10_prefactor": 14.0}, {"step": "Ru(CO)2* → Ru(CO)* + CO*", "values": "as above"}, {"step": "CH2CC* → CH2C* + C*", "rev-vdW-DF2": [-0.57, 1.02, 2.2, 4.1, 5.4], "r²SCAN+rVV10": [-0.69, 1.01, 2.3, 4.1, 5.4], "optB88-vdW": [-0.57, 1.03, 2.1, 4.0, 5.3], "RPBE": [-0.53, 1.03, 2.1, 4.0, 5.3], "bonds_at_the_saddle": "C–C 2.02 Å", "log10_prefactor": 13.1}, {"step": "Ru(CO)* → Ru* + CO*", "values": "as above"}, {"step": "CH2C* → CHC* + H*", "rev-vdW-DF2": [-0.1, 0.81, 6.2, 7.5, 8.4], "r²SCAN+rVV10": [-0.18, 0.77, 6.6, 7.8, 8.7], "optB88-vdW": [0.03, 0.94, 4.8, 6.3, 7.4], "RPBE": [0.05, 0.93, 4.9, 6.4, 7.4], "bonds_at_the_saddle": "C–H 1.48 Å", "log10_prefactor": 14.6}, {"step": "CHC* → C2* + H*", "rev-vdW-DF2": [0.48, 1.31, 0.7, 2.9, 4.5], "r²SCAN+rVV10": [0.42, 1.31, 0.7, 2.9, 4.5], "optB88-vdW": [0.52, 1.35, 0.3, 2.6, 4.2], "RPBE": [0.55, 1.37, 0.0, 2.4, 4.0], "bonds_at_the_saddle": "C–H 1.60 Å", "log10_prefactor": 14.4}, {"step": "CO* → CO(g)", "times": "3", "values": "as above"}, {"step": "C* + H* → CH*", "rev-vdW-DF2": [-0.05, 0.79, 4.9, 6.4, 7.5], "r²SCAN+rVV10": [0.04, 0.86, 4.2, 5.8, 7.0], "optB88-vdW": [-0.11, 0.79, 5.0, 6.4, 7.5], "RPBE": [-0.12, 0.78, 5.1, 6.6, 7.6], "bonds_at_the_saddle": "C–H 1.62 Å", "log10_prefactor": 13.4}, {"step": "2 CH* → C2H2*", "rev-vdW-DF2": [0.42, 1.22, -0.2, 2.1, 3.7], "r²SCAN+rVV10": [0.53, 1.34, -1.6, 1.0, 2.7], "optB88-vdW": [0.45, 1.23, -0.4, 2.0, 3.6], "RPBE": [0.38, 1.17, 0.3, 2.5, 4.1], "bonds_at_the_saddle": "C–C 2.09 Å", "log10_prefactor": 12.8}, {"step": "C2H2* → C2H2(g)", "rev-vdW-DF2": [3.22, 3.22, -17.1, -11.2, -7.1], "r²SCAN+rVV10": [3.5, 3.5, -20.1, -13.7, -9.2], "optB88-vdW": [3.0, 3.0, -14.8, -9.3, -5.5], "RPBE": [2.42, 2.42, -8.7, -4.2, -1.1], "log10_prefactor": 17.1}, {"step": "2 H* → H2*, with no saddle by assumption", "times": "2", "values": "as above"}, {"step": "H2* → H2(g)", "times": "2", "values": "as above"}, {"step": "Ru* → Ru(s)", "values": "as above"}]}, "by_thermodynamics": {"about": "Each reactant's most favourable overall reaction by itself or with the film, whatever its rate, among the calculated solids and this network's gases, by rev-vdW-DF2's free energy at 300 °C.", "Ru(tmm)(CO)3": {"reaction": "Ru(tmm)(CO)3(g) → Ru(s) + 4 C(s) + 3/2 CO2(g) + 3/2 CH4(g)", "electronic energy, and free energy at 200, 300 and 400 °C with each gas at 1 bar, in eV": {"rev-vdW-DF2": [-3.36, -4.34, -4.53, -4.72], "r²SCAN+rVV10": [-3.42, -4.4, -4.59, -4.78], "optB88-vdW": [-3.28, -4.26, -4.45, -4.64], "RPBE": [-2.65, -3.63, -3.83, -4.01]}, "agreement": "The functionals agree on the sign at 300 °C, where they differ by up to 0.76 eV, or 17% of its mean size."}, "N2O": {"reaction": "1/2 Ru(s) + N2O(g) → 1/2 RuO2(s) + N2(g)", "electronic energy, and free energy at 200, 300 and 400 °C with each gas at 1 bar, in eV": {"rev-vdW-DF2": [-2.04, -1.99, -1.97, -1.95], "r²SCAN+rVV10": [-2.28, -2.23, -2.21, -2.2], "optB88-vdW": [-2.26, -2.21, -2.19, -2.17], "RPBE": [-1.65, -1.6, -1.58, -1.56]}, "agreement": "The functionals agree on the sign at 300 °C, where they differ by up to 0.63 eV, or 32% of its mean size."}}, "decomposition_in_the_gas": {"method": "Single points in Gaussian bases in our DFT code, on PBE0-D3(BJ) structures, for the single steps that a search with the learned potential OrbMol-v2 found likeliest. Saddles have transition-state theory's rates, and bonds that break without one a ceiling, from rejoining at every collision. The rates are for 10 Pa of the vapour in 100 Pa of N2, and are forward ones alone, so less is lost where the products rejoin. Surfaces, chains and routes of several steps aren't counted, and can be far faster. Against 5 measured rates of silanes' and aluminium alkyls' eliminations at high pressure, the rates were off by a mean factor of 18.1 in ωB97M-V, 19.8 in PBE0-D3(BJ) and 86.0 in r²SCAN-D4. As free-energy barriers, in ωB97M-V, 8 differences between them of over 0.2 eV (0.68 on average) were 29% off, and 100% had the right sign. So ωB97M-V missed our pass mark (tenfold, with differences under 50% off and 85% right in sign). No transition metal's rate was checked, nor the slowing at low pressure. These rates aren't in the simulation.", "Ru(tmm)(CO)3": {"fastest_at_400_°C": "Ru(tmm)(CO)3 → Ru(tmm)(CO)2 + CO", "log10 of a ceiling on the calculated channels' forward rate per second at 200, 300 and 400 °C": {"ωB97M-V": [-0.9, 2.5, 4.6], "PBE0-D3(BJ)": [-3.2, 0.6, 3.2], "r²SCAN-D4": [-3.7, 0.2, 2.9], "ωB97M(2)": [-2.6, 1.1, 3.6], "CCSD(T)": [-1.5, 2.0, 4.3]}}, "N2O": {"fastest_at_400_°C": "N2O → N2 + O", "doubts": ["Some of these results are doubtful; see the notes after them."], "log10 of a ceiling on the calculated channels' forward rate per second at 200, 300 and 400 °C": {"ωB97M-V": [-8.2, -5.2, -3.2], "PBE0-D3(BJ)": [-12.3, -8.5, -5.9], "r²SCAN-D4": [-14.2, -10.2, -7.3], "ωB97M(2)": [-8.5, -5.5, -3.4], "CCSD(T)": [-7.4, -4.6, -2.6]}, "notes_on_the_results": {"doubts": ["The fastest channel, N2O → N2 + O, needs a change of spin, so its real rate may be lower by many powers of ten."]}}}}, "simulated_growth": {"about": "Simulated every 25 °C. Growth is the metal's atoms a nm² in the last cycle, and counts from 0.15. It's unlimited, as in chemical vapour deposition, if it's over 30 or if a dose of the precursor by itself still deposits over a quarter as much after 200 to 1,900 s of it, on the shared steps, which lack any traps or routes that this cycle's add. That deposit may then still be changing, by tenfold or more. What one reactant deposits otherwise is named at about that share, and etching is a net loss of the metal. Such rates assume an endless supply of gas. Self-limited growth needn't be saturated, since the cycle may clear the residues that stop a reactant by itself. A window is where growth is self-limited, the metal's share of the deposit is within 9 at.% of the film's, the precursor doesn't go on depositing with its residues, and no foreign solid is named. One is named only if it's favoured at the end of every dose (in unlimited growth, of the precursor's), among the elements and the incomplete set of compounds, nearly all binary, that were calculated. The face also has to hold over one atom a nm² of each of its foreign elements, even if only in whole ligands, so a solid may be favoured within a window too. Of several, the one that gains most for each of its atoms is named, though another may be more stable. All four functionals put every checked deposition from a halide, a carbonyl or RuO4 too far uphill, by about half of its enthalpy's mean size, so a lack of growth, or etching, may be false even where they agree.", "doubt": "The precursor's carbon has no sink in the model's main runs, so any that stays shuts the face, and limits the growth by assumption. A lack of deposition by the precursor alone, or a window's upper end, is therefore no sign that it's stable. In the other limit, if its carbon can also become graphite with no barrier, which may be too easy, the precursor alone first goes on depositing at 300 °C in rev-vdW-DF2. Only bare C atoms and chains become graphite, so any other fragments can jam the face, and delay that by over 100 K. Whether rev-vdW-DF2 has a window rests on which adsorbates are assumed to crowd each other.", "rev-vdW-DF2": {"outcomes": {"50 to 200 °C": "no growth of Ru, with solid C favoured", "225 to 275 °C": "self-limited growth, with solid C favoured", "300 to 375 °C": "self-limited growth", "400 to 425 °C": "self-limited growth; the precursor by itself deposits more if its residues can form RuC (which is unstable to its elements at 300 °C, and so stands for an impure film)", "450 to 650 °C": "unlimited growth, with solid C favoured; the precursor by itself deposits more if its residues can form RuC (which is unstable to its elements at 300 °C, and so stands for an impure film)"}, "°C": [100, 150, 200, 250, 300, 350, 400], "Ru in a cycle": [0, 0, 0.017, 1.3, 4.0, 4.5, 5.3], "Ru from the precursor alone, with no sink for its carbon": [0, 0, 0, 0, 0.01, 0.12, 0.43], "the same if its residues can form solids": [0, 0, 0.0057, 0, 0.0053, 0.26, 1.4], "Ru from the precursor alone, if its residues can form solids, and its carbon graphite, with no barrier": [0.018, 0, 0, 0, 5.3, 5.5, 9.0], "C left in broken ligands by its first dose": [8.2, 15, 16, 15, 15, 14, 13], "at_200_°C_where_the_cycles_give_no_growth": {"left_on_each_nm2": {"O*": 12, "CHCC*": 5.2, "N*": 0.79, "CH*": 0.25}, "most_limiting_step": "C2* + O* → CCO*, in the dose and purge of N2O. Its barrier on the bare face is 2.10 eV. Made ten times faster both ways, it raises the growth a few cycles later from 0.017 to 0.066, the most of 30 tried that pile up no residue. Over the last 20 of 200 more cycles the mean growth is 0.066 with that haste, and 0.017 without."}}, "r²SCAN+rVV10": {"outcomes": {"50 to 250 °C": "no growth of Ru, with solid C favoured", "275 to 300 °C": "self-limited growth, with solid C favoured", "325 to 425 °C": "self-limited growth", "450 to 475 °C": "self-limited growth; the precursor by itself deposits more if its residues can form RuC (which is unstable to its elements at 300 °C, and so stands for an impure film)", "500 to 650 °C": "unlimited growth, with solid C favoured; the precursor by itself deposits more if its residues can form RuC (which is unstable to its elements at 300 °C, and so stands for an impure film)"}, "°C": [100, 150, 200, 250, 300, 350, 400], "Ru in a cycle": [0, 0, 0, 0.065, 2.4, 4.1, 4.9], "Ru from the precursor alone, with no sink for its carbon": [0.014, 0, 0, 0, 0, 0.042, 0.21], "the same if its residues can form solids": [0.014, 0, 0, 0, 0, 0.067, 0.51], "Ru from the precursor alone, if its residues can form solids, and its carbon graphite, with no barrier": [0.015, 0, 0, 0, 0.0056, 5.4, 6.0], "still_changing_in_the_last_cycle": "75 °C", "C left in broken ligands by its first dose": [7.9, 11, 16, 16, 15, 15, 14], "at_250_°C_where_the_cycles_give_no_growth": {"left_on_each_nm2": {"O*": 13, "CHCC*": 5.1, "N*": 0.24, "CH*": 0.15}, "most_limiting_step": "C2* + O* → CCO*, in the dose and purge of N2O. Its barrier on the bare face is 2.34 eV. Made ten times faster both ways, it raises the growth a few cycles later from 0.065 to 0.28, the most of 30 tried that pile up no residue. Over the last 20 of 200 more cycles the mean growth is 0.28 with that haste, and 0.065 without."}}, "optB88-vdW": {"outcomes": {"50 to 225 °C": "no growth of Ru, with solid C favoured", "250 to 300 °C": "self-limited growth, with solid C favoured", "325 to 350 °C": "self-limited growth", "375 to 650 °C": "unlimited growth, with solid C favoured; the precursor by itself deposits more if its residues can form RuC (which is unstable to its elements at 300 °C, and so stands for an impure film)"}, "°C": [100, 150, 200, 250, 300, 350, 400], "Ru in a cycle": [0, 0, 0.011, 0.82, 3.8, 4.5, 5.2], "Ru from the precursor alone, with no sink for its carbon": [0, 0, 0, 0.0052, 0.024, 0.96, 3.9], "the same if its residues can form solids": [0, 0, 0.006, 0, 0.047, 1.1, 6.3], "Ru from the precursor alone, if its residues can form solids, and its carbon graphite, with no barrier": [0, 0, 0, 0, 5.2, 5.5, 10], "C left in broken ligands by its first dose": [8.3, 16, 15, 15, 15, 14, 12], "at_225_°C_where_the_cycles_give_no_growth": {"left_on_each_nm2": {"O*": 11, "CHCC*": 4.9, "N*": 0.43, "CH*": 0.16}, "most_limiting_step": "C2* + O* → CCO*, in the dose and purge of N2O. Its barrier on the bare face is 2.11 eV. Made ten times faster both ways, it raises the growth a few cycles later from 0.13 to 0.5, the most of 29 tried that pile up no residue. Over the last 20 of 200 more cycles the mean growth is 0.5 with that haste, and 0.14 without."}}, "RPBE": {"outcomes": {"50 to 300 °C": "no growth of Ru, with solid C favoured", "325 to 400 °C": "self-limited growth, with solid C favoured", "425 to 650 °C": "self-limited growth"}, "°C": [100, 150, 200, 250, 300, 350, 400], "Ru in a cycle": [0, 0, 0.0051, 0.022, 0.1, 0.42, 1.0], "Ru from the precursor alone, with no sink for its carbon": [0, 0, 0, 0, 0, 0, 0], "Ru from the precursor alone, if its residues can form solids, and its carbon graphite, with no barrier": [0, 0, 5.4, 58, 910, 3600, 4700], "C left in broken ligands by its first dose": [5.5, 9.5, 9.1, 7.7, 5.0, 4.2, 4.2], "at_300_°C_where_the_cycles_give_no_growth": {"left_on_each_nm2": {"O*": 5.3, "C*": 3.8, "N*": 0.56}, "most_limiting_step": "N2O* → N2* + O*, in the dose and purge of N2O. Its barrier on the bare face is 0.08 eV. Made ten times faster both ways, it raises the growth a few cycles later from 0.1 to 0.23, the most of 25 tried that pile up no residue. Over the last 20 of 200 more cycles the mean growth is 0.23 with that haste, and 0.1 without."}}, "rev-vdW-DF2, if every adsorbate crowds every other": {"50 to 200 °C": "no growth of Ru, with solid C favoured", "225 to 300 °C": "no growth of Ru, with solid RuO2 favoured", "325 to 475 °C": "no growth of Ru, with solid RuO2 favoured; the precursor by itself deposits more if its residues can form RuC (which is unstable to its elements at 300 °C, and so stands for an impure film)", "500 °C": "etching, with solid RuO2 favoured; the precursor by itself deposits more if its residues can form RuC (which is unstable to its elements at 300 °C, and so stands for an impure film)", "525 to 650 °C": "etching; the precursor by itself deposits more if its residues can form RuC (which is unstable to its elements at 300 °C, and so stands for an impure film)"}}, "one_simulated_cycle": {"about": "Cycle 7 of rev-vdW-DF2's simulation at 350 °C, on each nm². Only the largest amounts are given.", "doses": [{"dose": "Ru(tmm)(CO)3", "gases_given_off_less_taken_up": {"CO(g)": 14, "H2(g)": 11, "Ru(tmm)(CO)3(g)": -4.5, "CO2(g)": 3.9, "HCN(g)": 0.4, "H2O(g)": 0.05}, "left_after_its_purge": {"O*": 4.7, "CHCC*": 3.9, "C*": 0.9, "C2*": 0.2, "CH*": 0.058}}, {"dose": "N2O", "gases_given_off_less_taken_up": {"N2O(g)": -34, "N2(g)": 34, "CO2(g)": 12, "H2(g)": 2.0, "CO(g)": 0.71, "NO(g)": 0.41, "H2O(g)": 0.025}, "left_after_its_purge": {"O*": 14, "CN*": 0.4}}]}, "simulated_window_up_to_400_°C": {"rev-vdW-DF2": "300 to 375 °C", "r²SCAN+rVV10": "325 to 400 °C", "optB88-vdW": "325 to 350 °C", "RPBE": "none", "agreement": "The functionals disagree on whether there is one.", "rev-vdW-DF2, if every adsorbate crowds every other": "none", "what the precursor's own deposition leaves of each window if its carbon can also become graphite with no barrier": {"rev-vdW-DF2": "none", "r²SCAN+rVV10": "none", "optB88-vdW": "none"}, "caveat": "Within rev-vdW-DF2's window, a long dose of the precursor by itself favours solid C. It might go on decomposing on that solid, which the model can't show, so a real window may end far lower.", "solids_within_a_cycle": "At 350 °C rev-vdW-DF2 favours solid C after Ru(tmm)(CO)3, by 1.00 eV an atom; and RuO2 after N2O, by 0.04 eV an atom. The model keeps such atoms on top, for another dose to remove, so a real film may be less pure, or that solid.", "self-limited growth, without the window's other conditions": {"rev-vdW-DF2": "225 to 400 °C", "r²SCAN+rVV10": "275 to 400 °C", "optB88-vdW": "250 to 350 °C", "RPBE": "325 to 400 °C"}}}